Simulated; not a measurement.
{"formula": "Na3FeO3", "space_group": "Cc", "property": "spontaneous polarisation and its reversal", "method": {"name": "r²SCAN+U (U = 2.5 eV on Fe), by the Berry phase along a path from a relaxed non-polar structure, at 0 K", "program": "The DFT code, with our own scripts for that structure, the path, the branch and the barrier", "known_error": "In our tests on 22 ferroelectric phases, the polarisation at 0 K was typically 28% from the one measured at finite temperature and usually too high, by half or more in all five with barriers under 5 meV per atom. At worst it was 6.6 times the measured one in SrBi₂Ta₂O₉ and 3.5 times in Sn₂P₂S₆, or 1.9 and 2.3 times other published values, which we took up only after seeing those misses. No measurement tests the barrier or the field."}, "notes": ["The polarisation by this route is the change from the reference, a non-polar structure halfway to the reversed crystal, on the one branch that the Berry phase follows over 11 points of a path from there to the crystal, which are interpolated and not relaxed. It is the charge that this route carries, and one that moves other atoms, or turns whole molecules, can give another size or the opposite sign.", "The components add as vectors along the cell's oblique axes, and so aren't projections.", "The reference was relaxed with its symmetry held, and is given with its own axes, origin and order of sites.", "The ideal field comes from the path's steepest slope of the energy against the polarisation, with the whole crystal turning over at once. Real crystals switch at far lower fields, by moving the walls between domains, if they don't break down first.", "Of six far references that were found, DFT was given only the two that a learned potential, PET-OMat, chose after relaxing each itself. No value here is the potential's.", "References were sought only in the crystal's primitive cell. An antipolar order that needs a larger cell wasn't tried, and could lie far lower, even below the crystal.", "The remaining notes are on the crystal's structure and ground state.", "A real form can lie above another if it is made at high pressure or temperature. DFT can also misrank two forms, as r²SCAN puts rutile above anatase, and hcp Co above bcc.", "In our tests on oxides, the gap in r²SCAN with a U missed measured ones by 0.5 eV on average, and was about as often too wide as too narrow.", "r²SCAN+U can choose the wrong magnetic order, or give one to a crystal that really has none."], "caution": "Some of these results are doubtful; see the notes after them.", "structure": {"cell": {"a": 13.175, "b": 10.675, "c": 6.1, "beta": 116.8}, "sites": [["Na", "4a", 0, 0.0248, 0], ["Na", "4a", 0.0176, 0.4777, 0.4135], ["Na", "4a", 0.1231, 0.2899, 0.881], ["Na", "4a", 0.2524, 0.0444, 0.9303], ["Na", "4a", 0.2616, 0.4727, 0.6589], ["Na", "4a", 0.3627, 0.2361, 0.3667], ["Fe", "4a", 0.1334, 0.2383, 0.3487], ["Fe", "4a", 0.3881, 0.2632, 0.9256], ["O", "4a", 0.1417, 0.4022, 0.2495], ["O", "4a", 0.1804, 0.1258, 0.1767], ["O", "4a", 0.2339, 0.2315, 0.69], ["O", "4a", 0.3851, 0.3991, 0.1103], ["O", "4a", 0.438, 0.1236, 0.128], ["O", "4a", 0.4802, 0.3041, 0.7692]], "relaxed_in": "r²SCAN+U (U = 2.5 eV on Fe)", "starting_structure": "a measured one from the Crystallography Open Database"}, "values": {"spontaneous_polarisation_μC_per_cm2": null, "switching_barrier_upper_bound_meV_per_atom": 22.7, "polar_well_depth_upper_bound_meV_per_atom": 15.0, "ideal_switching_field_upper_bound_MV_per_cm": 78.5, "polarisation_by_this_route_μC_per_cm2": 12.8, "its_components_along_the_axes_μC_per_cm2": {"a": -14.2, "c": -8.0}, "quanta_between_branches_μC_per_cm2": {"a": 55.1, "c": 25.5}, "shifts_along_the_polarisation_Å": {"Na1": 0.12, "Na2": -0.01, "Na3": 0.2, "Na4": 0.33, "Na5": 0.07, "Na6": 0.38, "Fe1": 0.1, "Fe2": 0.08, "O1": -0.04, "O2": -0.41, "O3": 0.34, "O4": 0.09, "O5": -0.5, "O6": 0.51}, "reference_band_gap_eV": 2.64, "reference_energy_above_the_crystal_meV_per_atom": 20.4, "reference_structure": {"space_group": "Cmcm", "cell": {"a": 10.462, "b": 6.016, "c": 6.225}, "sites": [["Na", "4c", 0, 0.3385, 0.25], ["Na", "8e", 0.2267, 0, 0], ["Fe", "4c", 0, 0.8167, 0.25], ["O", "4a", 0, 0, 0], ["O", "8g", 0.1503, 0.6583, 0.25]]}}, "ground_state": {"method": "r²SCAN+U", "program": "dft", "energy_above_hull_meV_per_atom": 7, "magnetic_order": "ferrimagnetic"}, "notes_on_the_results": {"notes": ["Those differ slightly, which adds to the error of any difference between the runs, and can by itself fail a check.", "The polarisation is given as this route's and not as the crystal's, since another route gives a different one, and might be the easier if the paths were relaxed.", "The shifts of the crystal's sites run from the reference to the crystal, and are measured from the mean of the O atoms. The largest shift in any direction is 1.43 Å, of Na.", "The path has a hump, 53% of the way from the crystal to the reference. It may be far smaller or absent on a better path, and another route could be easier. Without the hump, the barrier would be the reference's own height.", "The path has a gap at every point that was calculated.", "Another reference, in space group C2/c, lies 24.7 meV per atom above the crystal. Its unrelaxed path's barrier is 24.7 meV per atom. By that route the polarisation would be 17.0 μC/cm² along [−1 0 0.73], since other atoms end in other places, and so more or less charge is carried across the crystal.", "Another reference, in space group C2/c, lies 24.7 meV per atom above the crystal. Its unrelaxed path's barrier is 28.3 meV per atom. By that route the polarisation would be 19.1 μC/cm² along [−0.32 0 −1], since other atoms end in other places, and so more or less charge is carried across the crystal.", "Another reference, in space group C2/c, lies 15.0 meV per atom above the crystal, so the polar well is at most that deep. Its unrelaxed path's barrier is 37.4 meV per atom. By that route the polarisation would be 27.1 μC/cm² along [−0.38 0 1], since other atoms end in other places, and so more or less charge is carried across the crystal.", "The search went on to far references, which take a large shear, or a shift of over 1.2 Å for some atom or 0.56 Å as a root mean square. Their paths' values are printed only for comparison, since a real crystal may well not switch by so long a route.", "A far one, in space group C2/m, lies 108 meV per atom above the crystal. Its unrelaxed path's barrier is 210 meV per atom, and it carries 12.0 μC/cm².", "A far one, in space group Ibam, lies 177 meV per atom above the crystal. It gives no polarisation, since the electrons' state and its Berry phase couldn't be followed smoothly to it.", "The remaining notes are on the crystal's structure and ground state.", "The crystal lies 7 meV per atom above another structure of this formula, a measured one (COD 1534968) in space group P2_1/c.", "Its opposed Fe moments are equal, as in an antiferromagnet, and it counts as ferrimagnetic only because no symmetry relates their sites."]}, "run_times": {"this_property": ["r²SCAN+U relaxation, 12 runs (28 atoms, spin-polarised): from 30 s (32 k-points, 4 steps) to 90 s (30 k-points, 7 steps) on 16 vCPUs, summing to 12 min.", "r²SCAN+U single point, 5 runs (spin-polarised): from 10 s (14 atoms, 192 k-points) to 53 s (28 atoms, 120 k-points) on 16 vCPUs, summing to 2.9 min.", "r²SCAN+U single point with band energies, 14 runs (spin-polarised): from 26 s (14 atoms, 192 k-points, bands at 11 k-points) to 2.9 min (28 atoms, 120 k-points, bands at 81 k-points) on 16 vCPUs (Intel Xeon), summing to 16 min.", "r²SCAN+U single point with Berry-phase polarisation, 67 runs (28 atoms, spin-polarised): from 12 s (36 k-points) to 66 s (45 k-points) on 16 vCPUs, summing to 31 min.", "The learned potential PET-OMat, screening of polarisation-switching paths (28 atoms, 6 paths): 52 s on 4 vCPUs (AMD EPYC).", "r²SCAN+U single point with Berry-phase polarisation (28 atoms, 45 k-points, spin-polarised): 77 s on 16 vCPUs (AMD EPYC).", "Together these used 17 vCPU-hours."]}}